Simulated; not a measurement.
{"formula": "ScAl7N8", "space_group": "Cm", "property": "a dopant's or impurity's charge states, levels and formation energy", "of": {"defect": "Re on Al's site", "site": ["Al", "2a", 0.5068, 0, 0.0055]}, "series": ["Guests on Al's site in ScAl7N8 (Cm)", "Re on Al's site in different crystals"], "results": {"r²SCAN": {"method": {"name": "r²SCAN supercell at one k-point, searched from several starting structures in PBEsol, corrected for its size, and set against HSE06's band edges, with the energies of the states that are stable or nearly so from a larger supercell of 128 atoms", "program": "VASP 6.6.1 for the supercells and the alignment of the band edges, and our DFT code for the host's permittivities, gap in HSE06 and competing phases, with our own scripts for the search, the relaxations and the size correction", "known_error": "As it's run here, against 33 measured levels of 4d and 5d metals on a site (21 in Si or Ge), this method was 0.18 eV off on average, or 14% of the gap (35% at worst), and mostly too high, where guessing mid-gap is 26% off. Any that it didn't find in the gap (5) count as at its edge. That passed our mark. The tests of the method as it's run here weren't blind: the calculation, and our rules for which values count, were refined after results on those cases had been seen, though nothing was fitted to them. Formation energies were checked only for 8 interstitial 3d metals in Si, and were 0.43 eV (16%) from measured ones on average, and mostly too low.", "formation_energies": "They are VASP's, all lowered by 0.19 eV, which is our DFT code's difference from it on single points at a charge of +1, each with its own elements. That is because VASP's PAW files here are lighter. At a charge of +4 the shifted energy still lies about 0.30 eV above our DFT code's."}, "values": {"host_band_gap_in_HSE06_eV": 5.35, "stable_charges": [4, 3, 2, 1, 0, -1, -2, -3], "transition_levels": [{"charges": "+4/+3", "above_valence_band_eV": 0.29, "below_conduction_band_eV": 5.05}, {"charges": "+3/+2", "above_valence_band_eV": 1.08, "below_conduction_band_eV": 4.27}, {"charges": "+2/+1", "above_valence_band_eV": 2.42, "below_conduction_band_eV": 2.92}, {"charges": "+1/0", "below_conduction_band_eV": 2.01}, {"charges": "0/-1", "above_valence_band_eV": 4.01, "below_conduction_band_eV": 1.34}, {"charges": "-1/-2", "above_valence_band_eV": 4.71, "below_conduction_band_eV": 0.64}, {"charges": "-2/-3", "above_valence_band_eV": 5.09}], "formation_energy_with_fermi_level_at_valence_band_top_eV": {"+4": -2.82, "+3": -2.53, "+2": -1.45, "+1": 0.97, "0": 4.31, "-1": 8.31, "-2": 13.02, "-3": 18.11, "-4": 23.9}, "formation_energy_with_fermi_level_in_mid_gap_eV": 3.65, "growth_for_these_energies": {"favours_the_defect": "most", "chemical_potentials_from_elements_at_0_K_eV": {"Re": 0.0, "Al": -2.23}, "in_equilibrium_with": ["the phases into which the crystal would decompose, in its place", "N₂ gas at 1000 K and 1 bar", "elemental Re", "solid AlN from the Materials Project"]}, "unpaired_electrons": {"+4": 0, "+3": 1, "+2": 2, "+1": null, "0": null, "-1": null, "-2": null, "-3": null}, "capture_of_a_carrier": {"charge_before": 2, "captures": "electron", "zero_phonon_line_eV": 2.92, "relaxation_energy_eV": 0.6, "mean_phonon_energy_meV": 81, "huang_rhys_factor": 7.4, "classical_barrier_to_nonradiative_capture_eV": 2.23, "emission_peak_if_radiative_eV": 2.32, "emission_width_at_300_K_eV": 0.54}}, "bader_charges": {"method": "Bader's partition of r²SCAN's density in our DFT code, on VASP's structures and spins, in units of e. They are usually much smaller than formal charges.", "by_the_cell's_charge": {"+4": {"guest": 2.41, "nearest_neighbours": [{"element": "N", "count": 4, "mean_charge": -1.72, "in_the_perfect_crystal": -2.42}]}, "+3": {"guest": 2.19, "nearest_neighbours": [{"element": "N", "count": 4, "mean_charge": -1.84, "in_the_perfect_crystal": -2.42}]}, "+2": {"guest": 1.99, "nearest_neighbours": [{"element": "N", "count": 4, "mean_charge": -1.97, "in_the_perfect_crystal": -2.42}]}, "+1": {"guest": 1.65, "nearest_neighbours": [{"element": "N", "count": 4, "mean_charge": -2.06, "in_the_perfect_crystal": -2.42}]}, "0": {"guest": 1.34, "nearest_neighbours": [{"element": "N", "count": 4, "mean_charge": -2.13, "in_the_perfect_crystal": -2.42}]}, "−1": {"guest": 0.91, "nearest_neighbours": [{"element": "N", "count": 4, "mean_charge": -2.18, "in_the_perfect_crystal": -2.42}]}, "−2": {"guest": 0.43, "nearest_neighbours": [{"element": "N", "count": 4, "mean_charge": -2.21, "in_the_perfect_crystal": -2.42}]}, "−3": {"guest": -0.11, "nearest_neighbours": [{"element": "N", "count": 4, "mean_charge": -2.23, "in_the_perfect_crystal": -2.42}]}}}, "second_code": {"method": "Our DFT code repeated the stable states in r²SCAN as single points on VASP's structures and spins, with its own PAW files and its own energies of the elements. It then searched each for a lower electronic state, with the spin free and the atoms held. The structures, the band edges, any change in a larger supercell and any hydrogen-like estimate are taken from the first calculation, so those aren't checked.", "levels_above_valence_band": {"(+4/+3)": {"VASP_eV": 0.29, "dft_eV": 0.42}, "(+3/+2)": {"VASP_eV": 1.08, "dft_eV": 1.17, "difference_as_percent_of_the_gap": 1.7}, "(+2/+1)": {"VASP_eV": 2.42, "difference_as_percent_of_the_gap": 1.4}, "(+1/0)": {"dft_eV": 3.38, "difference_as_percent_of_the_gap": 1.0}, "(0/−1)": {"VASP_eV": 4.01, "dft_eV": 4.05, "difference_as_percent_of_the_gap": 0.7}, "(−1/−2)": {"VASP_eV": 4.71, "dft_eV": 4.73, "difference_as_percent_of_the_gap": 0.5}, "(−2/−3)": {"VASP_eV": 5.09, "dft_eV": 5.1, "difference_as_percent_of_the_gap": 0.3}}, "formation_energy_from_the_elements_in_mid_gap": {"VASP_eV": 6.06, "dft_eV": 5.87, "difference_as_percent": -3.2}, "search_by_charge": {"+4": "It found no state more than 0.05 eV lower.", "+3": "It found no state more than 0.05 eV lower.", "+2": "It found no state more than 0.05 eV lower.", "+1": "It found no state more than 0.05 eV lower.", "0": "It found no state more than 0.05 eV lower.", "−1": "It found no state more than 0.05 eV lower.", "−2": "It found no state more than 0.05 eV lower.", "−3": "It found no state more than 0.05 eV lower."}}, "g0w0": {"method": "Our DFT code ran G₀W₀ from r²SCAN, without spin–orbit coupling, on the host's own cell, with a k-mesh of 3×3×3, and on the defect's closed shells, with the supercell's 64 sites and one k-point. A closed shell's quasiparticle gives the level with the atoms held, and our own code corrects that for the cell's size, taking its charge as a point. VASP's energy of the relaxation that follows is added where an electron leaves, and subtracted where one arrives. A level that takes several electrons at once is the mean of its steps. These levels weren't converged in the cell's size or checked against measurements, and a d or f level can depend strongly on the functional from which G₀W₀ starts.", "host's_gap_eV": 5.98, "levels": {"(+4/+3)": {"r²SCAN's_level_as_percent_of_HSE06's_gap": 5, "G₀W₀'s_level_above_its_valence_band_eV": 0.33, "as_percent_of_its_gap": 6, "steps": [{"from_charge": 4, "to_charge": 3, "G₀W₀'s_level_with_the_atoms_held_eV": 0.95, "r²SCAN's_relaxation_energy_eV": 0.67, "change_in_a_larger_supercell_eV": 0.04}]}}}}, "HSE06": {"method": {"name": "HSE06 supercell at one k-point, with the atoms relaxed from where r²SCAN left them after a search in PBEsol, and also from where the other hybrid did, and corrected for its size, with r²SCAN's changes of energy in a larger supercell of 128 atoms", "program": "Our DFT code, after the semilocal runs in VASP 6.6.1, with our own scripts for the search, the relaxations and the size correction", "known_error": "As it's run here, against 33 measured levels of 4d and 5d metals on a site (21 in Si or Ge), this method was 0.12 eV off on average, or 10% of the gap (32% at worst), and mostly too high, where guessing mid-gap is 26% off. Any that it didn't find in the gap (6) count as at its edge. That passed our mark. The tests of the method as it's run here weren't blind: the calculation, and our rules for which values count, were refined after results on those cases had been seen, though nothing was fitted to them."}, "values": {"host_band_gap_eV": 5.35, "stable_charges": [4, 3, 2, 1, 0, -1, -2, -3], "transition_levels": [{"charges": "+4/+3", "above_valence_band_eV": 0.21, "below_conduction_band_eV": 5.13}, {"charges": "+3/+2", "above_valence_band_eV": 0.94, "below_conduction_band_eV": 4.4}, {"charges": "+2/+1", "above_valence_band_eV": 2.29, "below_conduction_band_eV": 3.05}, {"charges": "+1/0", "above_valence_band_eV": 3.33, "below_conduction_band_eV": 2.01}, {"charges": "0/-1", "above_valence_band_eV": 3.99, "below_conduction_band_eV": 1.35}, {"charges": "-1/-2", "above_valence_band_eV": 4.66, "below_conduction_band_eV": 0.68}, {"charges": "-2/-3", "above_valence_band_eV": 5.19, "below_conduction_band_eV": 0.16}], "capture_of_a_carrier": {"charge_before": 2, "captures": "electron", "zero_phonon_line_eV": 3.05, "relaxation_energy_eV": 0.66, "mean_phonon_energy_meV": 85, "huang_rhys_factor": 7.7, "classical_barrier_to_nonradiative_capture_eV": 2.18, "emission_peak_if_radiative_eV": 2.4, "emission_width_at_300_K_eV": 0.58}}}, "DD-RSH-CAM": {"method": {"name": "DD-RSH-CAM supercell at one k-point, with the atoms relaxed from where r²SCAN left them after a search in PBEsol, and corrected for its size, with r²SCAN's changes of energy in a larger supercell of 128 atoms", "program": "Our DFT code, after the semilocal runs in VASP 6.6.1, with our own scripts for the search, the relaxations and the size correction", "known_error": "As it's run here, against 31 measured levels of 4d and 5d metals on a site (21 in Si or Ge), this method was 0.17 eV off on average, or 13% of the gap (32% at worst), and mostly too high, where guessing mid-gap is 25% off. Any that it didn't find in the gap (6) count as at its edge. That passed our mark. It gave no value for 2 more. The tests of the method as it's run here weren't blind: the calculation, and our rules for which values count, were refined after results on those cases had been seen, though nothing was fitted to them."}, "values": {"host_band_gap_eV": 6.0, "stable_charges": [4, 3, 2, 1, 0, -1, -2, -3], "transition_levels": [{"charges": "+4/+3", "above_valence_band_eV": 0.56, "below_conduction_band_eV": 5.44}, {"charges": "+3/+2", "above_valence_band_eV": 1.26, "below_conduction_band_eV": 4.75}, {"charges": "+2/+1", "above_valence_band_eV": 2.79, "below_conduction_band_eV": 3.22}, {"charges": "+1/0", "above_valence_band_eV": 3.69, "below_conduction_band_eV": 2.31}, {"charges": "0/-1", "above_valence_band_eV": 4.44, "below_conduction_band_eV": 1.56}, {"charges": "-1/-2", "above_valence_band_eV": 5.29, "below_conduction_band_eV": 0.71}, {"charges": "-2/-3", "above_valence_band_eV": 5.91, "below_conduction_band_eV": 0.09}], "capture_of_a_carrier": {"charge_before": 2, "captures": "electron", "zero_phonon_line_eV": 3.22, "relaxation_energy_eV": 0.69, "mean_phonon_energy_meV": 87, "huang_rhys_factor": 7.9, "classical_barrier_to_nonradiative_capture_eV": 2.32, "emission_peak_if_radiative_eV": 2.53, "emission_width_at_300_K_eV": 0.6}}}}, "formation_energy_from_the_elements_in_mid_gap": {"about": "The guest comes from its element at 0 K, and any atom that it replaces returns to its own, so no compound limits their chemical potentials. The Fermi level is in the middle of HSE06's gap, and each method has its own lowest charge there. The elements have r²SCAN's structures and magnetic orders in each method, but for weak moments and moves worth under 0.05 eV, and any change that r²SCAN found in a larger supercell is added in each. Unless it's noted otherwise, the r²SCAN and rev-vdW-DF2 values are VASP's, shifted by our DFT code's difference from it on single points in r²SCAN. The HSE06 value comes from the same code and supercells as its levels, with no dispersion forces. The rev-vdW-DF2 value comes from single points in VASP on r²SCAN's structures and spins, at each charge within 0.5 eV of the lowest in r²SCAN. HSE06's and rev-vdW-DF2's formation energies haven't been checked against measurements. HSE06's value rests on elemental Re, and a hybrid is poorly suited to a metal with partly filled d bands.", "r²SCAN": {"program": "VASP, shifted towards our DFT code", "charge": 1, "energy_eV": 5.87}, "HSE06": {"program": "our DFT code", "charge": 1, "energy_eV": 5.71, "by_charge_with_fermi_level_at_valence_band_top_eV": {"+4": -0.42, "+3": -0.2, "+2": 0.74, "+1": 3.03, "0": 6.37, "−1": 10.36, "−2": 15.02, "−3": 20.21}}, "rev-vdW-DF2": {"program": "VASP, shifted towards our DFT code", "charge": 1, "energy_eV": 5.95}, "agreement": {"on_the_sign": "they agree", "spread_eV": 0.24, "spread_as_percent_of_the_mean_size": 4}}, "explaining_quantities": {"about": "These are for the first supercell, and the charges that came out stable, except those whose energy is only an estimate. Each functional relaxes from the last one's structure, and stops once it's predicted to gain under 8 meV more (16 in r²SCAN, after its first step), so distances may be a few hundredths of an Å off its own minimum, or still the last one's. One k-point can split bonds that should be equal, by as much as 6% for a soft centre in a narrow gap, and so a splitting of that size doesn't show a real distortion. A guest's move off its site may be false too. Orbitals are Kohn–Sham ones at the supercell's one k-point, which misses the band edges, and count from that functional's own valence-band top with no correction for the cell's charge, so they aren't transition levels. The nearest atoms needn't all be bonded.", "host_band_edges_on_r²SCAN's_structure_with_the_mean_potentials_aligned": {"r²SCAN": {"valence_band_top_eV": 0.0, "conduction_band_bottom_eV": 4.67}, "HSE06": {"valence_band_top_eV": -0.62, "conduction_band_bottom_eV": 4.72}}, "host_static_permittivity_in_r²SCAN_principal_values": [8.4, 8.5, 10.1], "r²SCAN": {"moments_and_shares": "within VASP's atomic spheres", "nearest_atoms_of_the_replaced_atom_Å": {"N": [1.87, 1.87, 1.93, 1.95]}, "by_charge": {"+4": {"nearest_atoms_Å": {"N": [1.81, 1.82, 1.84, 1.87]}, "guest_off_its_site_Å": 0.06, "largest_move_of_a_host_atom_Å": 0.17, "the_cell's_moment_μB": 0, "highest_filled_orbital": {"eV": -0.24, "percent_on_the_guest": 0}, "lowest_empty_orbital": {"eV": 1.28, "percent_on_the_guest": 63}}, "+3": {"nearest_atoms_Å": {"N": [1.87, 1.87, 1.91, 1.93]}, "guest_off_its_site_Å": 0.11, "largest_move_of_a_host_atom_Å": 0.15, "the_cell's_moment_μB": 1, "moment_on_the_guest_μB": 0.75, "highest_filled_orbital": {"eV": 0.86, "percent_on_the_guest": 61}, "lowest_empty_orbital": {"eV": 1.62, "percent_on_the_guest": 59}}, "+2": {"nearest_atoms_Å": {"N": [1.9, 1.91, 1.98, 2.07]}, "guest_off_its_site_Å": 0.24, "largest_move_of_a_host_atom_Å": 0.24, "the_cell's_moment_μB": 2, "moment_on_the_guest_μB": 1.52, "highest_filled_orbital": {"eV": 1.2, "percent_on_the_guest": 61}, "lowest_empty_orbital": {"eV": 2.63, "percent_on_the_guest": 77}}, "+1": {"is_settled": false, "nearest_atoms_Å": {"N": [1.96, 1.96, 1.97, 2.23, 2.42]}, "guest_off_its_site_Å": 0.36, "largest_move_of_a_host_atom_Å": 0.22, "the_cell's_moment_μB": 1, "moment_on_the_guest_μB": 0.8, "highest_filled_orbital": {"eV": 2.28, "percent_on_the_guest": 77}, "lowest_empty_orbital": {"eV": 3.19, "percent_on_the_guest": 75}}, "0": {"is_settled": false, "nearest_atoms_Å": {"N": [2.07, 2.07, 2.07, 2.12, 2.53]}, "guest_off_its_site_Å": 0.25, "largest_move_of_a_host_atom_Å": 0.32, "the_cell's_moment_μB": 4, "moment_on_the_guest_μB": 2.64, "highest_filled_orbital": {"eV": 2.46, "percent_on_the_guest": 54}, "lowest_empty_orbital": {"eV": 3.43, "percent_on_the_guest": 79}}, "-1": {"is_settled": false, "nearest_atoms_Å": {"N": [1.96, 2.16, 2.17, 2.26]}, "guest_off_its_site_Å": 0.44, "largest_move_of_a_host_atom_Å": 0.41, "the_cell's_moment_μB": 1, "moment_on_the_guest_μB": 0.78, "highest_filled_orbital": {"percent_on_the_guest": 80}, "lowest_empty_orbital": {"eV": 3.69, "percent_on_the_guest": 56}}, "-2": {"is_settled": false, "nearest_atoms_Å": {"N": [2.09, 2.18, 2.24, 2.24]}, "guest_off_its_site_Å": 0.39, "largest_move_of_a_host_atom_Å": 0.51, "the_cell's_moment_μB": 4, "moment_on_the_guest_μB": 2.55, "highest_filled_orbital": {"eV": 2.76, "percent_on_the_guest": 68}, "lowest_empty_orbital": {"eV": 3.81, "percent_on_the_guest": 74}}, "-3": {"is_settled": false, "nearest_atoms_Å": {"N": [2.11, 2.22, 2.22, 2.36]}, "guest_off_its_site_Å": 0.44, "largest_move_of_a_host_atom_Å": 0.6, "the_cell's_moment_μB": 3, "moment_on_the_guest_μB": 1.76, "highest_filled_orbital": {"eV": 3.02, "percent_on_the_guest": 54}, "lowest_empty_orbital": {"eV": 4.24, "percent_on_the_guest": 70}}}}, "HSE06": {"moments_and_shares": "Hirshfeld's and Voronoi's, in our DFT code", "nearest_atoms_of_the_replaced_atom_Å": {"N": [1.88, 1.88, 1.93, 1.96]}, "by_charge": {"+4": {"nearest_atoms_Å": {"N": [1.8, 1.8, 1.81, 1.85]}, "guest_off_its_site_Å": 0.04, "largest_move_of_a_host_atom_Å": 0.18, "the_cell's_moment_μB": 0, "highest_filled_orbital": {"eV": -0.3, "percent_on_the_guest": 0}, "lowest_empty_orbital": {"eV": 2.31, "percent_on_the_guest": 46}}, "+3": {"nearest_atoms_Å": {"N": [1.85, 1.85, 1.88, 1.9]}, "guest_off_its_site_Å": 0.11, "largest_move_of_a_host_atom_Å": 0.15, "the_cell's_moment_μB": 1, "moment_on_the_guest_μB": 0.66, "highest_filled_orbital": {"eV": 0.89, "percent_on_the_guest": 43}, "lowest_empty_orbital": {"eV": 2.69, "percent_on_the_guest": 46}}, "+2": {"nearest_atoms_Å": {"N": [1.88, 1.88, 1.95, 2.06]}, "guest_off_its_site_Å": 0.26, "largest_move_of_a_host_atom_Å": 0.24, "the_cell's_moment_μB": 2, "moment_on_the_guest_μB": 1.39, "highest_filled_orbital": {"eV": 1.19, "percent_on_the_guest": 45}, "lowest_empty_orbital": {"eV": 3.68, "percent_on_the_guest": 56}}, "+1": {"nearest_atoms_Å": {"N": [1.94, 1.94, 1.94, 2.22, 2.4]}, "guest_off_its_site_Å": 0.37, "largest_move_of_a_host_atom_Å": 0.23, "the_cell's_moment_μB": 1, "moment_on_the_guest_μB": 0.73, "highest_filled_orbital": {"eV": 2.28, "percent_on_the_guest": 59}, "lowest_empty_orbital": {"eV": 4.29, "percent_on_the_guest": 53}}, "0": {"nearest_atoms_Å": {"N": [2.06, 2.06, 2.07, 2.1, 2.55]}, "guest_off_its_site_Å": 0.23, "largest_move_of_a_host_atom_Å": 0.3, "the_cell's_moment_μB": 4, "moment_on_the_guest_μB": 2.6, "highest_filled_orbital": {"eV": 2.62, "percent_on_the_guest": 39}, "lowest_empty_orbital": {"eV": 4.53, "percent_on_the_guest": 57}}, "-1": {"nearest_atoms_Å": {"N": [1.93, 2.15, 2.15, 2.25]}, "guest_off_its_site_Å": 0.43, "largest_move_of_a_host_atom_Å": 0.37, "the_cell's_moment_μB": 1, "moment_on_the_guest_μB": 0.73, "highest_filled_orbital": {"eV": 2.76, "percent_on_the_guest": 42}, "lowest_empty_orbital": {"eV": 4.72, "percent_on_the_guest": 36}}, "-2": {"nearest_atoms_Å": {"N": [2.1, 2.14, 2.23, 2.23]}, "guest_off_its_site_Å": 0.36, "largest_move_of_a_host_atom_Å": 0.47, "the_cell's_moment_μB": 4, "moment_on_the_guest_μB": 2.57, "highest_filled_orbital": {"eV": 3.0, "percent_on_the_guest": 49}, "lowest_empty_orbital": {"eV": 5.01, "percent_on_the_guest": 49}}, "-3": {"nearest_atoms_Å": {"N": [2.09, 2.2, 2.2, 2.35]}, "guest_off_its_site_Å": 0.44, "largest_move_of_a_host_atom_Å": 0.57, "the_cell's_moment_μB": 3, "moment_on_the_guest_μB": 1.8, "highest_filled_orbital": {"eV": 3.32, "percent_on_the_guest": 37}, "lowest_empty_orbital": {"eV": 5.23, "percent_on_the_guest": 33}}}}, "DD-RSH-CAM": {"moments_and_shares": "Hirshfeld's and Voronoi's, in our DFT code", "nearest_atoms_of_the_replaced_atom_Å": {"N": [1.87, 1.87, 1.94, 1.96]}, "by_charge": {"+4": {"nearest_atoms_Å": {"N": [1.79, 1.8, 1.8, 1.84]}, "guest_off_its_site_Å": 0.04, "largest_move_of_a_host_atom_Å": 0.19, "the_cell's_moment_μB": 0, "highest_filled_orbital": {"eV": -0.33, "percent_on_the_guest": 0}, "lowest_empty_orbital": {"eV": 3.17, "percent_on_the_guest": 45}}, "+3": {"nearest_atoms_Å": {"N": [1.84, 1.84, 1.88, 1.9]}, "guest_off_its_site_Å": 0.1, "largest_move_of_a_host_atom_Å": 0.16, "the_cell's_moment_μB": 1, "moment_on_the_guest_μB": 0.69, "highest_filled_orbital": {"eV": 0.74, "percent_on_the_guest": 40}, "lowest_empty_orbital": {"eV": 3.52, "percent_on_the_guest": 46}}, "+2": {"nearest_atoms_Å": {"N": [1.88, 1.88, 1.95, 2.06]}, "guest_off_its_site_Å": 0.25, "largest_move_of_a_host_atom_Å": 0.24, "the_cell's_moment_μB": 2, "moment_on_the_guest_μB": 1.45, "highest_filled_orbital": {"eV": 0.97, "percent_on_the_guest": 41}, "lowest_empty_orbital": {"eV": 4.7, "percent_on_the_guest": 55}}, "+1": {"nearest_atoms_Å": {"N": [1.94, 1.94, 1.94, 2.22, 2.41]}, "guest_off_its_site_Å": 0.36, "largest_move_of_a_host_atom_Å": 0.22, "the_cell's_moment_μB": 1, "moment_on_the_guest_μB": 0.76, "highest_filled_orbital": {"eV": 2.22, "percent_on_the_guest": 59}, "lowest_empty_orbital": {"eV": 5.28, "percent_on_the_guest": 39}}, "0": {"nearest_atoms_Å": {"N": [2.07, 2.07, 2.08, 2.1, 2.56]}, "guest_off_its_site_Å": 0.22, "largest_move_of_a_host_atom_Å": 0.3, "the_cell's_moment_μB": 4, "moment_on_the_guest_μB": 2.74, "highest_filled_orbital": {"eV": 2.61, "percent_on_the_guest": 39}, "lowest_empty_orbital": {"eV": 5.62, "percent_on_the_guest": 55}}, "-1": {"nearest_atoms_Å": {"N": [2.12, 2.12, 2.15, 2.26]}, "guest_off_its_site_Å": 0.11, "largest_move_of_a_host_atom_Å": 0.37, "the_cell's_moment_μB": 5, "moment_on_the_guest_μB": 3.48, "highest_filled_orbital": {"eV": 2.61, "percent_on_the_guest": 49}, "lowest_empty_orbital": {"eV": 5.89, "percent_on_the_guest": 43}}, "-2": {"nearest_atoms_Å": {"N": [2.12, 2.13, 2.28, 2.28]}, "guest_off_its_site_Å": 0.37, "largest_move_of_a_host_atom_Å": 0.46, "the_cell's_moment_μB": 4, "moment_on_the_guest_μB": 2.74, "highest_filled_orbital": {"eV": 3.09, "percent_on_the_guest": 53}, "lowest_empty_orbital": {"eV": 6.14, "percent_on_the_guest": 45}}, "-3": {"nearest_atoms_Å": {"N": [2.09, 2.22, 2.22, 2.38]}, "guest_off_its_site_Å": 0.45, "largest_move_of_a_host_atom_Å": 0.58, "the_cell's_moment_μB": 3, "moment_on_the_guest_μB": 1.92, "highest_filled_orbital": {"eV": 3.45, "percent_on_the_guest": 38}, "lowest_empty_orbital": {"eV": 6.22, "percent_on_the_guest": 32}}}}}, "structure": {"host": {"relaxed_in": "r²SCAN", "relaxed_by": "our DFT code", "cell": {"a": 10.037, "b": 6.322, "c": 7.426, "beta": 132.42}, "sites": [["Sc", "2a", 0, 0, 0], ["Al", "2a", 0.0914, 0, 0.6677], ["Al", "2a", 0.5068, 0, 0.0055], ["Al", "2a", 0.5827, 0, 0.6645], ["Al", "4b", 0.2545, 0.253, 0.5017], ["Al", "4b", 0.3413, 0.2476, 0.1728], ["N", "2a", 0.2063, 0, 1.0004], ["N", "2a", 0.2828, 0, 0.6684], ["N", "2a", 0.7005, 0, 0.0034], ["N", "2a", 0.7621, 0, 0.6476], ["N", "4b", 0.0329, 0.2643, 0.1804], ["N", "4b", 0.4455, 0.2523, 0.5034]], "starting_structure": "an ordered model of a disordered alloy, made by putting other elements into a structure from the Materials Project or the Crystallography Open Database and relaxing it with the learned potential PET-OMat"}, "defect_in_r²SCAN": {"supercell_vectors_Å": [[-5.012, 6.322, 5.48], [5.012, 6.322, -5.48], [-5.026, 6.322, -5.484]], "the_16_nearest_atoms_from_the_guest_by_charge_Å": {"+4": [["N", -0.55, 1.42, 0.98], ["N", -0.55, -1.43, 0.98], ["N", 1.84, -0.01, 0.01], ["N", -0.51, -0.01, -1.8], ["N", -2.83, -0.01, -0.01], ["Al", -2.52, -0.01, -1.87], ["Al", -2.57, 1.59, 0.95], ["Al", -2.56, -1.6, 0.95], ["Sc", 0.01, 3.22, -0.02], ["Sc", 0.01, -3.24, -0.02], ["Al", 2.56, -0.01, -1.98], ["Al", 0.1, 1.57, 2.85], ["Al", 0.1, -1.58, 2.85], ["Al", 0.08, 1.7, -2.81], ["Al", 2.62, 1.71, 1.0], ["Al", 0.08, -1.71, -2.81]], "+3": [["N", -0.52, -1.46, 1.05], ["N", -0.52, 1.46, 1.05], ["N", -0.44, 0.0, -1.86], ["N", 1.93, 0.0, 0.02], ["N", -2.73, 0.0, 0.0], ["Al", -2.43, 0.0, -1.88], ["Al", -2.47, 1.6, 0.98], ["Al", -2.47, -1.6, 0.98], ["Sc", 0.07, -3.21, 0.01], ["Sc", 0.07, 3.21, 0.01], ["Al", 2.6, 0.0, -1.91], ["Al", 0.14, 1.69, -2.78], ["Al", 0.14, -1.69, -2.78], ["Al", 0.16, 1.57, 2.86], ["Al", 0.16, -1.57, 2.86], ["Al", 2.65, -1.65, 0.98]], "+2": [["N", -0.39, -1.55, 1.04], ["N", -0.39, 1.55, 1.04], ["N", -0.32, 0.0, -1.95], ["N", 2.07, 0.0, 0.0], ["N", -2.5, 0.0, -0.02], ["Al", -2.26, 0.0, -1.93], ["Al", -2.3, -1.63, 0.97], ["Al", -2.31, 1.63, 0.97], ["Sc", 0.23, -3.22, -0.03], ["Sc", 0.23, 3.23, -0.03], ["Al", 0.29, -1.57, 2.82], ["Al", 0.29, 1.58, 2.82], ["Al", 0.27, -1.66, -2.8], ["Al", 0.27, 1.66, -2.8], ["Al", 2.7, 0.0, -1.87], ["Al", 2.76, -1.6, 0.94]], "+1, not settled": [["N", -0.31, -1.57, 1.14], ["N", -0.31, 1.57, 1.14], ["N", -0.24, 0.0, -1.96], ["N", 2.23, 0.0, 0.06], ["N", -2.42, 0.0, 0.05], ["Al", -2.16, 0.0, -1.86], ["Al", -2.19, -1.63, 1.04], ["Al", -2.19, 1.64, 1.04], ["Sc", 0.34, -3.19, 0.06], ["Sc", 0.34, 3.19, 0.06], ["Al", 0.38, -1.65, -2.73], ["Al", 0.38, 1.66, -2.73], ["Al", 0.39, -1.57, 2.87], ["Al", 0.39, 1.58, 2.87], ["Al", 2.81, 0.0, -1.77], ["Al", 2.86, -1.57, 0.99]], "0, not settled": [["N", -0.4, 0.0, -2.03], ["N", -0.45, -1.57, 1.28], ["N", -0.45, 1.57, 1.28], ["N", 2.11, 0.0, 0.12], ["N", -2.53, 0.0, 0.08], ["Al", -2.27, 0.0, -1.83], ["Al", -2.29, 1.62, 1.12], ["Al", -2.29, -1.62, 1.12], ["Sc", 0.17, -3.1, 0.1], ["Sc", 0.17, 3.1, 0.1], ["Al", 0.21, 1.65, -2.66], ["Al", 0.21, -1.65, -2.66], ["Al", 2.67, 0.0, -1.73], ["Al", 2.72, -1.57, 1.06], ["Al", 2.72, 1.57, 1.06], ["Al", 0.23, -1.57, 2.97]], "-1, not settled": [["N", -0.34, 0.0, -1.93], ["N", -0.38, -1.48, 1.54], ["N", -0.38, 1.48, 1.53], ["N", 2.25, 0.0, 0.29], ["N", -2.51, 0.0, 0.25], ["Al", -2.22, 0.0, -1.65], ["Sc", 0.24, -2.96, 0.3], ["Sc", 0.24, 2.97, 0.3], ["Al", -2.19, 1.57, 1.31], ["Al", -2.19, -1.57, 1.31], ["Al", 0.31, -1.69, -2.48], ["Al", 0.31, 1.69, -2.48], ["Al", 2.76, 0.0, -1.54], ["Al", 2.79, -1.55, 1.24], ["Al", 2.79, 1.55, 1.25], ["Al", 0.32, -1.54, 3.18]], "-2, not settled": [["N", 2.09, 0.0, 0.1], ["N", -1.08, 0.0, -1.9], ["N", -1.17, -1.5, 1.19], ["N", -1.17, 1.49, 1.19], ["Al", 2.15, 0.0, -1.82], ["Al", 2.2, 1.63, 1.05], ["Al", 2.2, -1.63, 1.05], ["Sc", -0.38, 2.97, 0.09], ["Sc", -0.38, -2.98, 0.09], ["Al", -0.38, 1.59, -2.61], ["Al", -0.38, -1.59, -2.61], ["Al", -0.4, -1.54, 2.85], ["Al", -0.4, 1.54, 2.85], ["Al", -2.95, 0.0, -1.73], ["N", 1.55, 1.61, -2.67], ["N", 1.55, -1.61, -2.67]], "-3, not settled": [["N", 2.1, 0.0, -0.21], ["N", -1.29, -1.48, 1.02], ["N", -1.29, 1.48, 1.02], ["N", -1.11, 0.0, -2.08], ["Al", 2.05, -1.6, 0.81], ["Al", 2.05, 1.6, 0.81], ["Sc", -0.41, -2.91, -0.09], ["Sc", -0.41, 2.92, -0.09], ["Al", 2.12, 0.0, -2.07], ["Al", -0.45, -1.52, 2.63], ["Al", -0.45, 1.52, 2.63], ["Al", -0.44, -1.58, -2.81], ["Al", -0.44, 1.58, -2.81], ["N", 1.48, -1.58, 2.69], ["N", 1.48, 1.58, 2.69], ["Al", -2.97, 0.0, -1.92]]}}}, "notes": {"on all the methods": ["Charges from +4 to −4 were calculated, in a supercell of 64 atoms whose images lie 9.8 Å apart. There, at one mean-value k-point, away from Γ, VASP relaxed 248 defect structures with PBEsol, and then, with r²SCAN, the best at each charge that the defect held. A relaxation stops, often at its first step in the second functional, once it is predicted to gain under 4 meV more in the first or 8 meV in the second (16 after its first step), and that gain is counted. One that runs out of steps may have up to 50 meV left. The size correction (after Kumagai and Oba) uses a static permittivity of 8.4 to 10.1 by axis. Of the structures in PBEsol, 76 began from random distortions on the reported site, at charges of +4, +3, +2, +1, 0, −1, −2, −3 and −4. Where PBEsol left other forms near the best there, the lowest few were relaxed in r²SCAN too. Last, seven in PBEsol began from the best structure of a nearby charge. That stage found no clearly lower state that is counted. Since the first supercell's size can decide between close structures, two more of them, at charges of −2 and −3, were relaxed in r²SCAN in a larger one too. No clearly lower state came of that. Afterwards the best structure on the reported site was relaxed again in r²SCAN with another net moment: 5 μB at +1, 4 μB at 0 and 5 μB at −1. Such starting structures were picked by the spins that a hybrid or a second code had found in a first pass, by close d orbitals, or by the next charge's new spin. That gave a lower state, in the first supercell by 0.07 eV at 0 (from 2 to 4 μB). With 5 μB at +1 it came to no usable end. Each of three sites of Al had its own search through the charges. The numbers here are for the site Al2, on which the defect costs least in r²SCAN, to within 0.05 eV, at a charge of 0. Of the five sites that Al has, only three were calculated.", "The levels on the other sites are only for information, and are from r²SCAN's energies in the first supercell, counted from HSE06's valence-band top.", "Only the nearest neighbours are listed, so longer bonds may be left out.", "An element's sites are numbered in the order in which the structure lists them.", "Every value leaves out spin–orbit coupling, which in r²SCAN hardly changes the host's gap. It is strong in the 5d shell of Re, so any level or spin that involves that shell is less sure.", "The host was relaxed with its symmetry kept. On a coarser k-mesh that both codes took, VASP's gap with the supercell's PAW files differs from our DFT code's in HSE06 by −0.011 eV (−0.2%), and in DD-RSH-CAM by −0.051 eV (−0.8%). The conduction-band bottom is set by our DFT code's gap, so depths below it from VASP's cells would change by as much against VASP's own.", "DD-RSH-CAM's share of exact exchange comes from the electronic permittivity in r²SCAN, and wasn't made self-consistent. Fitted to the screening in the random-phase approximation on r²SCAN's bands, its inverse range is 1.42 Å⁻¹.", "The search can still miss a lower structure. In 91 settled defects of a random sample, twelve further random starting structures at each charge that they held lowered the least energy at some Fermi level by over 0.1 eV in 11, in r²SCAN's first supercell. The median of those falls was 0.4 eV (17% of the gap), and the largest 1.9 eV. Counting unstable charges too, 27 of 424 states fell by over 0.1 eV. This record's values include no such further random structures.", "To scale any error here, 0.1 eV is 1.9% of this crystal's gap in HSE06. The tests and other runs of ours that the methods' notes cite mostly used earlier builds of the programs."], "on r²SCAN": ["Aligned by the mean electrostatic potential, HSE06's valence-band top lies 0.62 eV below r²SCAN's, and its conduction-band bottom 0.05 eV above r²SCAN's, whose gap is 4.67 eV with the supercell's settings. Unless it is said below, a deep level stays put while those edges move, so its depth changes by that edge's shift.", "With r²SCAN, VASP also relaxed the states that are stable or nearly so in a larger supercell, of 128 atoms whose images lie 11.9 Å apart, and corrected them likewise. That changed their energies by −0.13 eV at +4, −0.09 eV at +3, −0.05 eV at +2, −0.11 eV at +1, −0.03 eV at 0, +0.09 eV at −1, +0.30 eV at −2 and +0.42 eV at −3. The results include those changes, while the structures and the relaxation that follows a capture are the first cell's. Any other charge takes the change of the nearest one that was repeated. Counting from the valence-band top, the first cell alone gave (+4/+3) at 0.25 eV; (+3/+2) at 1.04 eV; (+2/+1) at 2.48 eV; (+1/0) at 3.25 eV; (0/−1) at 3.89 eV; (−1/−2) at 4.50 eV; (−2/−3) at 4.97 eV. A still larger cell might move (0/−1), (−1/−2), (−2/−3) and the formation energy by up to as much again, either way.", "At a charge of +4, it has 4 N at 1.81 to 1.87 Å, where Al had 4 N at 1.87 to 1.95 Å. At a charge of +3, with one unpaired electron and 80% of the atoms' spin on one Re, it has 4 N at 1.87 to 1.93 Å, where Al had 4 N at 1.87 to 1.95 Å. At a charge of +2, with two unpaired electrons and 82% of the atoms' spin on one Re, it has 4 N at 1.90 to 2.07 Å, where Al had 4 N at 1.87 to 1.95 Å. At a charge of +1, with one unpaired electron and 86% of the atoms' spin on one Re, it has 4 N at 1.96 to 2.23 Å, where Al had 4 N at 1.87 to 1.95 Å, and lies 0.4 Å off the site. At a charge of 0, with four unpaired electrons and 79% of the atoms' spin on one Re, it has 4 N at 2.07 to 2.12 Å, where Al had 4 N at 1.87 to 1.95 Å.", "These energies put the crystal 84 meV per atom above its competing phases of other formulas, so it is taken as level with them, which narrows the chemical potentials' range or fixes them.", "At a charge of +2 the defect can capture an electron from the conduction-band bottom, which frees 2.92 eV. The atoms then move, by 1.8 amu^½ Å in mass-weighted distance, and give 0.60 eV to phonons, so the emission peaks at 2.32 eV. Of that relaxation, 0.24 eV is the correction for the cell's size, mostly for the ions' polarisation beyond it. The motion and its forces are only those within the cell. By the forces that set off that motion, the phonons' mean energy is 81 meV, and so the Huang–Rhys factor is 7.4. That makes the band 0.52 eV wide at half its height in the cold, and 0.54 eV at 300 K. The two states' parabolas cross 2.2 eV up, which is the classical barrier to capture without light. Any error in HSE06's gap passes into these energies. Stiff modes rule the phonons' mean energy, so the Huang–Rhys factor is a lower bound. This isn't the light of a transition within Re's own d or f shells, which wasn't calculated. In our tests of an earlier version of this method in GaN, emission peaks were 0.15 to 0.9 eV too low, or 4 to 26% of its gap.", "Where Re has a partly filled d or f shell, its levels are less sure, since r²SCAN misplaces such a shell. The spin isn't settled, since in the first supercell, with three unpaired electrons the charge of +1 lies only about 0.15 eV higher than with one; and with two unpaired electrons the charge of 0 lies only about 0.07 eV higher than with four; and with three unpaired electrons the charge of −1 lies only about 0.12 eV higher than with one; and with no unpaired electrons the charge of −2 lies only about 0.08 eV higher than with four; and with one unpaired electron the charge of −3 lies only about 0.10 eV higher than with three. That near the valence-band top, and at so high a charge, (+4/+3) may not lie in the gap at all, given the error of the correction for the cell's size. That near the conduction-band bottom, and at so high a charge, (−2/−3) may not lie in the gap at all, given the error of the correction for the cell's size.", "N₂ is taken as no richer than at 1000 K and 1 bar, and all else is at 0 K. With the Fermi level less than 0.84 eV above the valence-band top its energy is below zero, so it would form until it had pushed the Fermi level back. No growth is in equilibrium with so unstable a crystal. ", "The size correction reaches 3.9 eV in the first supercell, so the energy at a charge of +4, +3, −3 and −4 is less sure. The level (+4/+3) lies inside r²SCAN's own valence band, and would leave the gap if it moved with that edge to HSE06's. By this method, the last hole at a charge of +4 is bound hardly more deeply, if at all, than one that traps itself in the perfect crystal, which gains 0.40 eV with its self-interaction avoided. So it may belong or pass to the host, and that charge may not be stable. Its structure at a charge of −1, −2 and −3 isn't described here, and may differ by bonds that are broken or made. HSE06 often makes so wide a gap too narrow, by a few tenths of an eV or, in the widest, by over 2 eV, so levels may lie further from one edge or both than is given, and one just inside the true gap may be missed. The edges' error also passes into the formation energies of charged states, and of those with a shallow or localised carrier.", "The chemical potentials rest on energies at 0 K in r²SCAN, by our DFT code, of the elements, the host and any competing phases, each relaxed within its symmetry and searched for lower magnetic states in small cells. Those phases were picked from lists of known and predicted crystals by earlier calculations and learned potentials' estimates, so one may have been missed. Unmeasured cells that seem to be only the host with a little of the guest weren't counted."], "on HSE06": ["Our DFT code then relaxed the perfect cell and 18 of the defect's structures in HSE06, on the same lattice. The perfect cell's atoms moved by up to 0.01 Å, which gained 0.01 eV, and the defect's structures were given the same moves beforehand. The valence-band top and the gap of 5.35 eV are HSE06's by our DFT code for the crystal's own cell, whose atoms were relaxed likewise, but on a k-mesh and with its symmetry kept. That hardly changed the gap.", "At each structure's end our DFT code searched for a lower electronic state, with the net spin free. The atoms were held in that search, so it can miss a state that is lower only once they have moved. For the states that count it found none more than 0.03 eV lower.", "At a charge of −1 the defect was also relaxed from the structure and spin that it has in DD-RSH-CAM, which gave no clearly lower state that it holds tightly.", "With r²SCAN, VASP also relaxed the states that are stable or nearly so in a larger supercell, of 128 atoms whose images lie 11.9 Å apart, and corrected them likewise. That changed their energies by −0.13 eV at +4, −0.09 eV at +3, −0.05 eV at +2, −0.11 eV at +1, −0.03 eV at 0, +0.09 eV at −1, +0.30 eV at −2 and +0.42 eV at −3. HSE06 wasn't run in that cell, and its energies at those charges are given the same changes. A still larger cell might move a level by up to as much again, either way. Any other charge takes the change of the nearest one that was repeated.", "At a charge of +4, it has 4 N at 1.80 to 1.85 Å, where Al had 4 N at 1.88 to 1.95 Å. At a charge of +3, with one unpaired electron and 66% of the atoms' spin on one Re, it has 4 N at 1.85 to 1.90 Å, where Al had 4 N at 1.88 to 1.95 Å. At a charge of +2, with two unpaired electrons and 69% of the atoms' spin on one Re, it has 4 N at 1.88 to 2.06 Å, where Al had 4 N at 1.88 to 1.95 Å, and lies 0.3 Å off the site. At a charge of +1, with one unpaired electron and 73% of the atoms' spin on one Re, it has 4 N at 1.94 to 2.22 Å, where Al had 4 N at 1.88 to 1.95 Å, and lies 0.4 Å off the site. At a charge of 0, with four unpaired electrons and 65% of the atoms' spin on one Re, it has 4 N at 2.06 to 2.10 Å, where Al had 4 N at 1.88 to 1.95 Å.", "The defect's own relaxation in HSE06 gained 0.06 eV at +4, 0.06 eV at +3, 0.04 eV at +2, 0.04 eV at +1, 0.02 eV at 0, 0.03 eV at −1, 0.04 eV at −2, 0.02 eV at −3 and 0.02 eV at −4.", "At a charge of +2 the defect can capture an electron from the conduction-band bottom, which frees 3.05 eV. The atoms then move, by 1.7 amu^½ Å in mass-weighted distance, and give 0.66 eV to phonons, so the emission peaks at 2.40 eV. Of that relaxation, 0.25 eV is the correction for the cell's size, mostly for the ions' polarisation beyond it. The motion and its forces are only those within the cell. By the forces that set off that motion, the phonons' mean energy is 85 meV, and so the Huang–Rhys factor is 7.7. That makes the band 0.56 eV wide at half its height in the cold, and 0.58 eV at 300 K. The two states' parabolas cross 2.2 eV up, which is the classical barrier to capture without light. Any error in HSE06's gap passes into these energies. Stiff modes rule the phonons' mean energy, so the Huang–Rhys factor is a lower bound. This isn't the light of a transition within Re's own d or f shells, which wasn't calculated. This hybrid's light, as it's calculated here, wasn't checked against measurement.", "Where Re has a partly filled d or f shell, its levels are less sure, since its starting structures and spins come from semilocal functionals, and a hybrid too can misplace such a shell. That near the valence-band top, and at so high a charge, (+4/+3) may not lie in the gap at all, given the error of the correction for the cell's size. That near the conduction-band bottom, and at so high a charge, (−2/−3) may not lie in the gap at all, given the error of the correction for the cell's size.", "In the study in r²SCAN, the last hole at a charge of +4 is bound hardly more deeply, if at all, than one that traps itself in the perfect crystal, which gains 0.40 eV with its self-interaction avoided. So it may belong or pass to the host, and that charge may not be stable. HSE06 often makes so wide a gap too narrow, by a few tenths of an eV or, in the widest, by over 2 eV, so levels may lie further from one edge or both than is given, and one just inside the true gap may be missed."], "on DD-RSH-CAM": ["Our DFT code then relaxed the perfect cell and 17 of the defect's structures in DD-RSH-CAM, on the same lattice. The perfect cell's atoms moved by up to 0.01 Å, which gained 0.01 eV, and the defect's structures were given the same moves beforehand. The valence-band top and the gap of 6.00 eV are DD-RSH-CAM's by our DFT code for the crystal's own cell, whose atoms were relaxed likewise, but on a k-mesh and with its symmetry kept. That hardly changed the gap. DD-RSH-CAM's share of exact exchange falls from 100% at short range to 22% at long range, which is the inverse of the crystal's electronic permittivity, and is half way between at 0.3 Å.", "At each structure's end our DFT code searched for a lower electronic state, with the net spin free. The atoms were held in that search, so it can miss a state that is lower only once they have moved. For the states that count it found none more than 0.03 eV lower.", "With r²SCAN, VASP also relaxed the states that are stable or nearly so in a larger supercell, of 128 atoms whose images lie 11.9 Å apart, and corrected them likewise. That changed their energies by −0.13 eV at +4, −0.09 eV at +3, −0.05 eV at +2, −0.11 eV at +1, −0.03 eV at 0, +0.09 eV at −1, +0.30 eV at −2 and +0.42 eV at −3. DD-RSH-CAM wasn't run in that cell, and its energies at those charges are given the same changes. A still larger cell might move a level by up to as much again, either way. Any other charge takes the change of the nearest one that was repeated.", "As the Fermi level rises through the gap, the defect's charge goes from +4 to +3, then +2, then +1, then 0, then −1, then −2, then −3. (+4/+3) lies 0.56 eV above the valence-band top and 5.44 eV below the conduction-band bottom. (+3/+2) lies 1.26 eV above the valence-band top and 4.75 eV below the conduction-band bottom. (+2/+1) lies 2.79 eV above the valence-band top and 3.22 eV below the conduction-band bottom. (+1/0) lies 3.69 eV above the valence-band top and 2.31 eV below the conduction-band bottom. (0/−1) lies 4.44 eV above the valence-band top and 1.56 eV below the conduction-band bottom. (−1/−2) lies 5.29 eV above the valence-band top and 0.71 eV below the conduction-band bottom. (−2/−3) lies 5.91 eV above the valence-band top and 0.09 eV below the conduction-band bottom.", "That puts (+4/+3) 5.05 eV, (+3/+2) 4.27 eV, (+2/+1) 2.92 eV, (+1/0) 2.01 eV, (0/−1) 1.34 eV, (−1/−2) 0.64 eV and (−2/−3) 0.26 eV below HSE06's conduction-band bottom.", "At a charge of +4, it has 4 N at 1.79 to 1.84 Å, where Al had 4 N at 1.87 to 1.96 Å. At a charge of +3, with one unpaired electron and 68% of the atoms' spin on one Re, it has 4 N at 1.84 to 1.90 Å, where Al had 4 N at 1.87 to 1.96 Å. At a charge of +2, with two unpaired electrons and 72% of the atoms' spin on one Re, it has 4 N at 1.88 to 2.06 Å, where Al had 4 N at 1.87 to 1.96 Å. At a charge of +1, with one unpaired electron and 76% of the atoms' spin on one Re, it has 4 N at 1.94 to 2.22 Å, where Al had 4 N at 1.87 to 1.96 Å, and lies 0.4 Å off the site. At a charge of 0, with four unpaired electrons and 68% of the atoms' spin on one Re, it has 4 N at 2.07 to 2.10 Å, where Al had 4 N at 1.87 to 1.96 Å.", "The defect's own relaxation in DD-RSH-CAM gained 0.12 eV at +4, 0.09 eV at +3, 0.05 eV at +2, 0.04 eV at +1, 0.02 eV at 0, 0.03 eV at −1, 0.08 eV at −2, 0.03 eV at −3 and 0.04 eV at −4.", "At a charge of +2 the defect can capture an electron from the conduction-band bottom, which frees 3.22 eV. The atoms then move, by 1.7 amu^½ Å in mass-weighted distance, and give 0.69 eV to phonons, so the emission peaks at 2.53 eV. Of that relaxation, 0.25 eV is the correction for the cell's size, mostly for the ions' polarisation beyond it. The motion and its forces are only those within the cell. By the forces that set off that motion, the phonons' mean energy is 87 meV, and so the Huang–Rhys factor is 7.9. That makes the band 0.58 eV wide at half its height in the cold, and 0.60 eV at 300 K. The two states' parabolas cross 2.3 eV up, which is the classical barrier to capture without light. Any error in DD-RSH-CAM's gap passes into these energies. Stiff modes rule the phonons' mean energy, so the Huang–Rhys factor is a lower bound. This isn't the light of a transition within Re's own d or f shells, which wasn't calculated. This hybrid's light, as it's calculated here, wasn't checked against measurement.", "Where Re has a partly filled d or f shell, its levels are less sure, since its starting structures and spins come from semilocal functionals, and a hybrid too can misplace such a shell. That near the conduction-band bottom, and at so high a charge, (−2/−3) may not lie in the gap at all, given the error of the correction for the cell's size.", "In the study in r²SCAN, the last hole at a charge of +4 is bound hardly more deeply, if at all, than one that traps itself in the perfect crystal, which gains 0.40 eV with its self-interaction avoided. So it may belong or pass to the host, and that charge may not be stable."]}, "run_times": ["HSE06 single point, with a search for lower states, in our DFT code, 2 runs (64 atoms): 113 to 769 s each on 8 vCPUs (AMD EPYC).", "HSE06 relaxation, with a search for lower states, in our DFT code, 19 runs (64 atoms): 65 to 1,409 s each on 8 vCPUs (AMD EPYC, Intel Xeon).", "HSE06 band edges of the host in our DFT code (16 atoms): 15 s on 16 vCPUs (AMD EPYC).", "HSE06 relaxation of the host's own cell in our DFT code (16 atoms): 73 s on 8 vCPUs (Intel Xeon).", "HSE06 band edges of the host in our DFT code (16 atoms): 43 s on 8 vCPUs (AMD EPYC).", "DD-RSH-CAM single point, with a search for lower states, in our DFT code, 2 runs (64 atoms): 198 to 744 s each on 8 vCPUs (AMD EPYC).", "DD-RSH-CAM relaxation, with a search for lower states, in our DFT code, 18 runs (64 atoms): 95 to 3,887 s each on 8 vCPUs (AMD EPYC, Intel Xeon).", "DD-RSH-CAM band edges of the host in our DFT code (16 atoms): 23 s on 16 vCPUs (AMD EPYC).", "DD-RSH-CAM relaxation of the host's own cell in our DFT code (16 atoms): 127 s on 8 vCPUs (Intel Xeon).", "DD-RSH-CAM band edges of the host in our DFT code (16 atoms): 192 s on 8 vCPUs (Intel Xeon).", "HSE06 single point of a reference in our DFT code, 2 runs (1 to 2 atoms): 12 to 39 s each on 8 vCPUs (AMD EPYC).", "r²SCAN single point, with a search for lower states, in our DFT code, 9 runs (64 atoms): 20 to 227 s each on 8 vCPUs (AMD EPYC, Intel Xeon).", "r²SCAN single point of a reference in our DFT code, 2 runs (1 to 2 atoms): 3 to 7 s each on 8 vCPUs (AMD EPYC).", "G₀W₀ of the host in our DFT code (16 atoms): 19 s on 16 vCPUs (AMD EPYC).", "G₀W₀ of a doped supercell in our DFT code (64 atoms): 94 s on 16 vCPUs (Intel Xeon)."]}